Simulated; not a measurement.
{"material": "Pt₃Sn(111) on ZrO₂(210) (polar orthorhombic hafnia structure)", "family": "metal films on oxides and halides", "design": {"metal": "Pt3Sn(111)", "substrate": "o-ZrO2(210)"}, "interface": "Pt₃Sn(111) on ZrO₂(210) (polar orthorhombic hafnia structure)", "metal_structure": "L1₂", "model": "A clean film on a clean face, at 0 K. It is strained to a common cell with at least six of its atoms to a layer, and never to a smaller one or a multiple of that, even where the two lattices match, so it usually meets the face at many different sites. The work of adhesion is the work to part them, or twice the metal's surface energy if that is less. The contact angle follows from it by the Young–Dupré equation.", "method": "r²SCAN+rVV10 with PAW at 450 eV, in the DFT code. The learned potential PET-MAD searched for the face's reconstruction and the film's placing, and DFT relaxed the lowest that it found, with the ceramic's lower half held and the film's outer layers rigid. There is no dipole correction. Each material's crystal and surface energy, and an insulator's band edges, were calculated once beforehand, and aren't among this design's timed runs.", "check_against_measurements": {"summary": "The work of adhesion was compared with published wetting, mostly read at second hand (Harding 1970, Ogino 1973, Li 1992, Gladkikh 2015, and others). Nearly all is of liquid drops, whose works were divided by 0.78, the median ratio of the liquids' measured tensions to the calculated surface energies. On 46 pairs, changes were 0.73 J/m² off, against 0.84 for predicting none, but changes of substrate alone were no better than predicting none, and Fe, Co and Ni on silica came out about 1 J/m² too low. So the least change is supported only for a change of metal. A single contact angle, fitted to all pairs, does better, at 0.60. Pairs that reacted in the laboratory were left out, though some are allowed here, such as Ti on MgO. The angle was not scored, and the height and the barrier are unchecked. Three pairs that were found later, on Y₂O₃ and BaTiO₃, were missed by 0.4 to 0.6 J/m², and leave those figures nearly as they are. Only 16 of the listed crystals were compared, so the rest are unchecked, as are films of Sb, Bi and compounds.", "properties": {"work of adhesion": {"bar": "missed, with an error in a change of 0.73 J/m² where at most 0.45 was allowed, and 73% of signs right where 80% were needed", "least_change_taken_as_resolved": "0.8 J/m²"}}, "failed": {"a work of adhesion's change between two substrates": "an error in a change of 0.68 J/m², against a bar of 0.45 and 0.60 for predicting no change"}}, "warnings": ["The film is perfectly ordered, and none of its elements is let gather at a face. Its contact angle is only formal."], "work_of_adhesion_J_per_m2": 1.28, "work_to_part_J_per_m2": 1.28, "work_to_part_before_sides_relax_J_per_m2": 1.81, "work_to_part_by_PET_MAD_J_per_m2": 0.79, "given_back_as_sides_relax_J_per_m2": {"film": 0.11, "ceramic": 0.42}, "contact_angle_degrees": 105, "metal_surface_energy_J_per_m2": 1.71, "ceramic_surface_energy_mean_of_both_faces_J_per_m2": 1.75, "first_layer_above_highest_ceramic_atom_angstrom": 2.07, "first_layer_to_nearest_ceramic_atom": {"Pt–O": {"least_angstrom": 2.08, "mean_angstrom": 3.21, "film_atoms": 12, "film_atoms_near_the_least": 2, "near_means_within_angstrom": 0.35}, "Pt–Zr": {"least_angstrom": 2.76, "mean_angstrom": 3.32, "film_atoms": 12, "film_atoms_near_the_least": 5, "near_means_within_angstrom": 0.35}, "Sn–O": {"least_angstrom": 2.07, "mean_angstrom": 2.32, "film_atoms": 4, "film_atoms_near_the_least": 3, "near_means_within_angstrom": 0.35}, "Sn–Zr": {"least_angstrom": 3.12, "mean_angstrom": 3.25, "film_atoms": 4, "film_atoms_near_the_least": 4, "near_means_within_angstrom": 0.35}}, "in_the_top_angstrom_of_a_cell_of_the_bare_face": "4 O and 2 Zr", "area_angstrom2": 116.1, "film_principal_strains": [0.0354, 0.0064], "angle_as_laid_between_film_shortest_in_plane_bond_and_face_shortest_repeat_degrees": 29.3, "k_mesh": [3, 2, 1], "electron_barrier_with_HSE06_edges_eV": 2.64, "ceramic_HSE06_gap_on_its_mesh_eV": 5.52, "barrier_range_over_the_middle_atoms_eV": 0.64, "barrier_definition": "The bulk's HSE06 conduction edge, lined up on the electrostatic potential at the slab's middle atoms, less the slab's r²SCAN+rVV10 Fermi level. The range is the span of those atoms' line-ups. That span is between single sites of a thin, relaxed slab, and isn't the mean's error. In 173 test designs the innermost atoms alone moved the mean by at most about 0.25 eV.", "bulk_HSE06_and_r2SCAN_edges_seconds_on_16_CPUs": 137, "crystals": ["ZrO₂ is indexed in Pca21, with a = 5.271 Å, b = 5.061 Å, c = 5.084 Å, as DFT relaxed it. It started from the Materials Project's entry mp-556605, which PET-MAD relaxed first.", "Pt₃Sn is indexed in Pm-3m, with a = 4.010 Å, as DFT relaxed it. It started from the Crystallography Open Database's entry 1523555, which PET-MAD relaxed first."], "structure_relaxed_by_PET_MAD": {"cell_angstrom": [[0.0, 10.169, 0.0], [-11.413, 0.0, 0.0], [0.0, 0.0, 28.86]], "elements": ["O", "O", "Zr", "Zr", "Zr", "Zr", "O", "O", "O", "O", "O", "O", "O", "O", "O", "O", "O", "O", "Zr", "Zr", "Zr", "Zr", "O", "O", "O", "O", "Zr", "Zr", "Zr", "Zr", "O", "O", "O", "O", "O", "O", "O", "O", "O", "O", "O", "O", "Zr", "Zr", "Zr", "Zr", "O", "O", "O", "O", "Zr", "Zr", "Zr", "Zr", "O", "O", "O", "O", "O", "O", "O", "O", "O", "O", "O", "O", "Zr", "Zr", "Zr", "Zr", "O", "O", "O", "O", "Zr", "Zr", "Zr", "Zr", "O", "O", "O", "O", "O", "O", "O", "O", "O", "O", "O", "O", "Zr", "Zr", "Zr", "Zr", "O", "O", "Pt", "Pt", "Pt", "Pt", "Pt", "Pt", "Pt", "Pt", "Pt", "Pt", "Pt", "Pt", "Sn", "Sn", "Sn", "Sn", "Pt", "Pt", "Pt", "Pt", "Pt", "Pt", "Pt", "Pt", "Pt", "Pt", "Pt", "Pt", "Sn", "Sn", "Sn", "Sn", "Pt", "Pt", "Pt", "Pt", "Pt", "Pt", "Pt", "Pt", "Pt", "Pt", "Pt", "Pt", "Sn", "Sn", "Sn", "Sn", "Pt", "Pt", "Pt", "Pt", "Pt", "Pt", "Pt", "Pt", "Pt", "Pt", "Pt", "Pt", "Sn", "Sn", "Sn", "Sn"], "positions_angstrom": [[-1.14, 0.905, 5.537], [-1.14, 5.989, 5.537], [-11.19, 2.089, 6.309], [-11.19, 7.173, 6.309], [-5.427, 0.148, 6.143], [-5.427, 5.232, 6.143], [-6.975, 1.186, 5.5], [-6.975, 6.27, 5.5], [-3.834, 1.357, 6.306], [-3.834, 6.442, 6.306], [-3.708, 3.948, 6.546], [-3.708, 9.032, 6.546], [-9.582, 0.937, 6.485], [-9.582, 6.022, 6.485], [-9.53, 3.463, 6.622], [-9.53, 8.547, 6.622], [-6.193, 3.498, 6.89], [-6.193, 8.583, 6.89], [-7.883, 2.297, 6.917], [-7.883, 7.381, 6.917], [-2.206, 0.11, 7.046], [-2.206, 5.194, 7.046], [-0.918, 3.475, 7.254], [-0.918, 8.559, 7.254], [-5.745, 0.954, 7.963], [-5.745, 6.038, 7.963], [-4.341, 2.63, 7.973], [-4.341, 7.714, 7.973], [-9.827, 10.003, 8.22], [-9.827, 4.919, 8.22], [-0.275, 0.998, 8.043], [-0.275, 6.083, 8.043], [-8.247, 1.211, 8.626], [-8.247, 6.296, 8.626], [-8.144, 3.771, 8.846], [-8.144, 8.855, 8.846], [-2.832, 1.285, 8.72], [-2.832, 6.37, 8.72], [-2.765, 3.809, 9.026], [-2.765, 8.893, 9.026], [-10.61, 3.28, 9.332], [-10.61, 8.365, 9.332], [-1.084, 2.549, 9.271], [-1.084, 7.633, 9.271], [-6.64, 0.007, 9.559], [-6.64, 5.091, 9.559], [-5.507, 3.253, 9.575], [-5.507, 8.337, 9.575], [-10.077, 0.722, 10.32], [-10.076, 5.814, 10.291], [-8.904, 2.496, 10.364], [-8.906, 7.572, 10.364], [-3.006, 0.022, 10.631], [-3.02, 5.117, 10.605], [-4.893, 0.757, 10.584], [-4.903, 5.856, 10.601], [-1.349, 1.267, 10.879], [-1.364, 6.36, 10.883], [-1.241, 3.827, 11.133], [-1.222, 8.907, 11.261], [-7.368, 1.222, 11.085], [-7.366, 6.308, 11.078], [-7.267, 3.749, 11.298], [-7.275, 8.848, 11.33], [-3.741, 3.485, 11.78], [-3.748, 8.583, 11.835], [-5.581, 2.478, 11.659], [-5.603, 7.58, 11.677], [-11.082, 0.002, 11.932], [-11.132, 5.078, 11.894], [-9.852, 3.352, 11.956], [-9.864, 8.428, 11.976], [-3.158, 0.918, 12.68], [-3.157, 5.996, 12.698], [-1.911, 2.637, 12.737], [-1.896, 7.672, 12.822], [-7.525, 10.055, 12.962], [-7.529, 4.904, 12.934], [-9.347, 0.846, 13.022], [-9.317, 5.89, 12.955], [-5.933, 1.095, 13.251], [-5.984, 6.185, 13.27], [-5.837, 3.663, 13.412], [-5.826, 8.756, 13.454], [-0.441, 1.308, 13.29], [-0.366, 6.429, 13.268], [-0.34, 3.816, 13.602], [-0.204, 8.856, 13.911], [-8.478, 3.591, 14.274], [-8.422, 8.716, 14.3], [-10.229, 2.517, 13.884], [-10.027, 7.518, 13.895], [-4.311, 9.98, 13.853], [-4.381, 4.928, 13.873], [-2.99, 3.432, 14.314], [-2.958, 8.476, 14.365], [-7.198, 11.29, 16.545], [-15.793, 5.952, 16.438], [-12.949, 11.323, 16.606], [-10.184, 6.395, 16.486], [-10.032, 11.354, 16.501], [-7.244, 6.063, 16.546], [-15.828, 10.958, 16.434], [-12.935, 6.039, 16.567], [-8.67, 8.879, 16.384], [-5.567, 3.439, 16.593], [-14.239, 8.597, 16.462], [-11.227, 3.741, 16.488], [-8.434, 3.628, 16.363], [-5.854, 8.494, 16.473], [-14.155, 3.553, 16.384], [-11.56, 9.032, 16.154], [-7.164, 4.405, 18.8], [-15.731, 9.449, 18.775], [-12.863, 4.375, 18.815], [-10.042, 9.488, 18.745], [-9.979, 4.516, 18.799], [-7.193, 9.476, 18.763], [-15.7, 4.461, 18.826], [-12.885, 9.47, 18.763], [-8.624, 1.904, 18.821], [-5.724, 6.968, 18.801], [-14.446, 1.883, 18.787], [-11.498, 6.998, 18.826], [-8.624, 7.036, 18.667], [-5.785, 1.843, 18.769], [-14.313, 6.968, 18.708], [-11.456, 1.951, 18.712], [-10.038, 2.754, 21.045], [-7.185, 7.838, 21.045], [-15.745, 2.754, 21.045], [-12.892, 7.838, 21.045], [-7.185, 2.754, 21.045], [-15.745, 7.838, 21.045], [-12.891, 2.754, 21.045], [-10.038, 7.838, 21.045], [-8.612, 5.296, 21.045], [-5.758, 10.38, 21.045], [-14.318, 5.296, 21.045], [-11.465, 10.38, 21.045], [-8.612, 10.38, 21.045], [-5.758, 5.296, 21.045], [-14.318, 10.38, 21.045], [-11.465, 5.296, 21.045], [-7.185, 11.228, 23.36], [-15.745, 6.143, 23.36], [-12.892, 11.228, 23.36], [-10.038, 6.143, 23.36], [-10.038, 11.228, 23.36], [-7.185, 6.143, 23.36], [-15.745, 11.228, 23.36], [-12.891, 6.143, 23.36], [-8.612, 8.686, 23.36], [-5.758, 3.601, 23.36], [-14.318, 8.686, 23.36], [-11.465, 3.601, 23.36], [-8.612, 3.601, 23.36], [-5.758, 8.686, 23.36], [-14.318, 3.601, 23.36], [-11.465, 8.686, 23.36]]}, "structure_relaxed_by_DFT": {"cell_angstrom": [[0.0, 10.169, 0.0], [-11.413, 0.0, 0.0], [0.0, 0.0, 28.86]], "elements": ["O", "O", "Zr", "Zr", "Zr", "Zr", "O", "O", "O", "O", "O", "O", "O", "O", "O", "O", "O", "O", "Zr", "Zr", "Zr", "Zr", "O", "O", "O", "O", "Zr", "Zr", "Zr", "Zr", "O", "O", "O", "O", "O", "O", "O", "O", "O", "O", "O", "O", "Zr", "Zr", "Zr", "Zr", "O", "O", "O", "O", "Zr", "Zr", "Zr", "Zr", "O", "O", "O", "O", "O", "O", "O", "O", "O", "O", "O", "O", "Zr", "Zr", "Zr", "Zr", "O", "O", "O", "O", "Zr", "Zr", "Zr", "Zr", "O", "O", "O", "O", "O", "O", "O", "O", "O", "O", "O", "O", "Zr", "Zr", "Zr", "Zr", "O", "O", "Pt", "Pt", "Pt", "Pt", "Pt", "Pt", "Pt", "Pt", "Pt", "Pt", "Pt", "Pt", "Sn", "Sn", "Sn", "Sn", "Pt", "Pt", "Pt", "Pt", "Pt", "Pt", "Pt", "Pt", "Pt", "Pt", "Pt", "Pt", "Sn", "Sn", "Sn", "Sn", "Pt", "Pt", "Pt", "Pt", "Pt", "Pt", "Pt", "Pt", "Pt", "Pt", "Pt", "Pt", "Sn", "Sn", "Sn", "Sn", "Pt", "Pt", "Pt", "Pt", "Pt", "Pt", "Pt", "Pt", "Pt", "Pt", "Pt", "Pt", "Sn", "Sn", "Sn", "Sn"], "positions_angstrom": [[-1.14, 0.905, 5.537], [-1.14, 5.989, 5.537], [-11.19, 2.089, 6.309], [-11.19, 7.173, 6.309], [-5.427, 0.148, 6.143], [-5.427, 5.232, 6.143], [-6.975, 1.186, 5.5], [-6.975, 6.27, 5.5], [-3.834, 1.357, 6.306], [-3.834, 6.442, 6.306], [-3.708, 3.948, 6.546], [-3.708, 9.032, 6.546], [-9.582, 0.937, 6.485], [-9.582, 6.022, 6.485], [-9.53, 3.463, 6.622], [-9.53, 8.547, 6.622], [-6.193, 3.498, 6.89], [-6.193, 8.583, 6.89], [-7.883, 2.297, 6.917], [-7.883, 7.381, 6.917], [-2.206, 0.11, 7.046], [-2.206, 5.194, 7.046], [-0.918, 3.475, 7.254], [-0.918, 8.559, 7.254], [-5.745, 0.954, 7.963], [-5.745, 6.038, 7.963], [-4.341, 2.63, 7.973], [-4.341, 7.714, 7.973], [-9.827, 10.003, 8.22], [-9.827, 4.919, 8.22], [-0.275, 0.998, 8.043], [-0.275, 6.083, 8.043], [-8.247, 1.211, 8.626], [-8.247, 6.296, 8.626], [-8.144, 3.771, 8.846], [-8.144, 8.855, 8.846], [-2.832, 1.285, 8.72], [-2.832, 6.37, 8.72], [-2.765, 3.809, 9.026], [-2.765, 8.893, 9.026], [-10.61, 3.28, 9.332], [-10.61, 8.365, 9.332], [-1.084, 2.549, 9.271], [-1.084, 7.633, 9.271], [-6.64, 0.007, 9.559], [-6.64, 5.091, 9.559], [-5.507, 3.253, 9.575], [-5.507, 8.337, 9.575], [-10.091, 0.719, 10.3], [-10.088, 5.819, 10.274], [-8.909, 2.489, 10.357], [-8.908, 7.566, 10.356], [-3.002, 0.036, 10.629], [-3.015, 5.129, 10.605], [-4.892, 0.761, 10.558], [-4.906, 5.861, 10.592], [-1.345, 1.273, 10.873], [-1.362, 6.369, 10.885], [-1.24, 3.836, 11.125], [-1.24, 8.913, 11.261], [-7.374, 1.218, 11.07], [-7.371, 6.303, 11.074], [-7.268, 3.746, 11.277], [-7.263, 8.842, 11.324], [-3.752, 3.519, 11.788], [-3.78, 8.628, 11.869], [-5.581, 2.475, 11.644], [-5.604, 7.57, 11.685], [-11.083, -0.003, 11.921], [-11.129, 5.085, 11.891], [-9.841, 3.373, 11.938], [-9.851, 8.44, 11.961], [-3.174, 0.956, 12.649], [-3.177, 6.025, 12.681], [-1.909, 2.642, 12.722], [-1.903, 7.677, 12.83], [-7.544, 10.04, 12.944], [-7.534, 4.89, 12.909], [-9.35, 0.864, 12.977], [-9.32, 5.898, 12.93], [-5.93, 1.068, 13.191], [-5.978, 6.167, 13.246], [-5.86, 3.646, 13.4], [-5.868, 8.732, 13.501], [-0.442, 1.311, 13.273], [-0.372, 6.431, 13.27], [-0.329, 3.819, 13.596], [-0.209, 8.868, 13.881], [-8.483, 3.61, 14.253], [-8.47, 8.753, 14.271], [-10.237, 2.505, 13.86], [-10.035, 7.504, 13.883], [-4.331, 9.977, 13.802], [-4.387, 4.907, 13.836], [-2.958, 3.461, 14.286], [-2.947, 8.512, 14.355], [-7.187, 11.353, 16.549], [-15.782, 5.975, 16.402], [-12.916, 11.421, 16.581], [-10.141, 6.402, 16.447], [-10.041, 11.397, 16.463], [-7.283, 6.134, 16.556], [-15.857, 10.941, 16.386], [-12.933, 6.086, 16.546], [-8.638, 8.936, 16.354], [-5.541, 3.417, 16.522], [-14.189, 8.652, 16.426], [-11.254, 3.771, 16.423], [-8.449, 3.684, 16.32], [-5.855, 8.54, 16.407], [-14.178, 3.585, 16.346], [-11.539, 9.124, 16.091], [-7.159, 4.368, 18.712], [-15.693, 9.426, 18.734], [-12.852, 4.329, 18.741], [-10.029, 9.475, 18.687], [-9.976, 4.502, 18.731], [-7.185, 9.449, 18.696], [-15.699, 4.475, 18.77], [-12.849, 9.474, 18.687], [-8.648, 1.864, 18.783], [-5.725, 6.956, 18.728], [-14.466, 1.869, 18.72], [-11.495, 6.966, 18.762], [-8.644, 7.031, 18.693], [-5.776, 1.845, 18.762], [-14.302, 6.979, 18.693], [-11.451, 1.922, 18.731], [-10.042, 2.731, 20.984], [-7.189, 7.815, 20.984], [-15.749, 2.731, 20.984], [-12.895, 7.815, 20.984], [-7.189, 2.731, 20.984], [-15.748, 7.815, 20.984], [-12.895, 2.731, 20.984], [-10.042, 7.815, 20.984], [-8.616, 5.273, 20.984], [-5.762, 10.357, 20.984], [-14.322, 5.273, 20.984], [-11.469, 10.357, 20.984], [-8.616, 10.357, 20.984], [-5.762, 5.273, 20.984], [-14.322, 10.357, 20.984], [-11.469, 5.273, 20.984], [-7.189, 11.205, 23.299], [-15.749, 6.12, 23.299], [-12.895, 11.205, 23.299], [-10.042, 6.12, 23.299], [-10.042, 11.205, 23.299], [-7.189, 6.12, 23.299], [-15.749, 11.205, 23.299], [-12.895, 6.12, 23.299], [-8.616, 8.662, 23.299], [-5.762, 3.578, 23.299], [-14.322, 8.662, 23.299], [-11.469, 3.578, 23.299], [-8.616, 3.578, 23.299], [-5.762, 8.662, 23.299], [-14.322, 3.578, 23.299], [-11.469, 8.662, 23.299]]}, "run_times": ["search of a film's placings with PET-MAD (160 atoms): 175 s on 16 vCPUs (AMD EPYC).", "r²SCAN+rVV10 relaxation of a slab, 5 runs (64 to 160 atoms): 116 to 553 s each on 16 vCPUs (AMD EPYC).", "r²SCAN+rVV10 levels of a slab (160 atoms): 121 s on 16 vCPUs (AMD EPYC)."]}